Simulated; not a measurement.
{"material": "amorphous SiO₂/largely crystalline HfO₂ with an oxide layer of 75% Sc and 25% Zr", "family": "dipole layers between amorphous silica and largely crystalline hafnia", "design": {"dopant": "Sc", "codopant": "Zr", "share": 25}, "added_cations_1e14_per_cm2": {"Sc": 5.44, "Zr": 1.81}, "method": "Learned potentials made this structure. NEP89 quenched the two films, and PET-MAD relaxed them, and then, with every mass set to 25 u, melted the middle of the stack at 5000 K, held it at 3200 K for 4.5 ps, cooled it to 1400 K in 9 ps and then to 100 K, and relaxed it. r²SCAN at 500 eV (PAW, Γ point, dipole correction) then relaxed it for up to 12 steps, towards 0.12 eV/Å. Atoms tagged 0 stayed where the potentials put them, and those tagged 2 moved as one body. The undoped stacks' and crystalline oxides' values were calculated beforehand in the DFT code, with the same PAW files. A threshold shift is the vacuum step of a blank, which is the same stack with a layer of HfO₂, less this stack's.", "check_against_measurements": "This method missed its check: for six elements, differences between mean shifts were 0.32 V off, where 0.25 was allowed and predicting no change gives 0.44. That supports a large change's direction, and not its size. The other quantities are unchecked. Measured with Sc alone, in other stacks: −0.05 V for a whole film of its oxide, with fixed charge taken out (Adachi et al., ECS Transactions 11(4), 157, 2007). No measured shift was compared for Zr.", "limits": "There is no silicon channel, gate metal or fixed charge, and the layer was put at the interface by hand. The potentials have no explicit long-range electrostatics. PET-MAD's energies favour large dipoles more than r²SCAN's do, so it probably exaggerates differences between layers. The slab's free faces can set its gap. The melt's height is fixed by an assumed volume for each oxide, which the added thickness mostly repeats.", "note": "This is one small glass. Its step scatters from glass to glass by 0.6 to 1.2 V, depending on the layer, so only the mean of many is a prediction. A state's shares are as the DFT code divides it among the atoms, and another division would give other shares.", "zero_of_the_shifts": "The blank only adds HfO₂ to HfO₂, which should shift nothing, yet its vacuum step lies 0.26 ± 0.05 V from that of the stack with no layer, for an unknown cause. So the zero of these shifts is unsure by about that much, and those from the blank were mostly more negative than the measured ones. This layer's mean shift is negative from the blank and positive from the stack with no layer, so the calculation doesn't show which way it moves a threshold.", "threshold_shift_of_all_cells_V": {"mean": -0.124, "standard_error": 0.065, "cells": 127, "mean_from_the_stack_with_no_layer": 0.14}, "r2SCAN": {"vacuum_step_hafnia_less_silica_eV": -2.206, "slab_gap_eV": 3.998, "highest_filled_state_shares": {"O": 0.96, "Si": 0.03, "Hf": 0.0, "Sc": 0.0, "Zr": 0.0}, "lowest_empty_state_shares": {"O": 0.39, "Si": 0.0, "Hf": 0.56, "Sc": 0.05, "Zr": 0.0}, "threshold_shift_V": 0.686, "largest_force_left_eV_per_angstrom": 0.078, "dopants": {"Sc": {"effective_coordination_number": 5.06, "oxygen_bond_angstrom": 2.095, "share_of_its_oxygens_on_Si": 0.22, "share_of_its_oxygens_on_Hf": 0.83}, "Zr": {"effective_coordination_number": 4.92, "oxygen_bond_angstrom": 2.045, "share_of_its_oxygens_on_Si": 0.3, "share_of_its_oxygens_on_Hf": 0.6}}, "Si_O_Si_bridges": 42, "oxygens_on_one_Si": 12, "O_O_bonds": 0}, "structure_from_the_learned_potentials": {"cell_angstrom": [10.5, 10.5, 29.0], "elements": "O Si O Si O O O Si O O Si Si O O Si Si O Si O Si O O O O O O Si O O Si Si O Si O O O O O O O O O Si O Si Si Si Si O O O O O O O O Si Si O O O O Si Si O O Si O O O O Si O O Hf O Hf O O O O O O O Hf Hf O Hf O O O O O O O O O O O Hf O Hf O O O Hf Hf O Hf O Hf O O O O Hf O O O O O Hf Hf Hf O Hf O Hf O O O O O Hf Hf O Hf Hf Hf O Hf O Hf O O O O O Sc Sc Sc O O O Zr O Sc Zr Sc Sc O O O O O", "tags": "100110101110011100010110001110011100100000011001011110001000101100111110121121111111111222122111222222212111222122212121222111112221211222211122111111111111111111111", "positions_angstrom": [[7.36, 2.969, 11.777], [8.084, 5.656, 6.682], [2.458, 1.23, 7.879], [1.064, 1.94, 11.198], [4.113, 6.152, 10.016], [4.621, 7.228, 5.588], [2.038, 2.656, 10.036], [8.967, 0.831, 7.267], [4.297, 9.494, 12.517], [6.281, 8.696, 10.889], [6.736, 6.309, 16.829], [7.81, 8.662, 6.884], [7.625, 8.585, 8.517], [8.585, 7.047, 10.691], [4.27, 5.691, 11.553], [7.088, 9.442, 9.74], [8.011, 5.58, 8.311], [2.859, 3.557, 5.85], [8.404, 7.239, 6.356], [8.932, 3.499, 11.627], [5.014, 1.647, 7.325], [1.252, 4.996, 15.754], [10.026, 2.451, 11.104], [6.356, 9.006, 6.252], [0.539, 3.223, 8.047], [4.599, 8.04, 8.051], [5.797, 2.799, 11.261], [8.98, 4.602, 10.464], [5.103, 6.849, 12.32], [5.016, 5.669, 6.002], [3.93, 6.607, 8.477], [8.624, 9.889, 10.342], [1.235, 7.4, 9.293], [2.812, 5.65, 12.429], [9.648, 1.973, 6.318], [4.716, 5.544, 7.58], [0.766, 0.349, 10.849], [10.43, 6.488, 9.035], [6.643, 5.344, 5.918], [5.637, 10.237, 8.841], [2.336, 6.854, 8.235], [2.965, 3.714, 7.461], [6.07, 1.26, 8.472], [4.988, 4.23, 11.544], [5.48, 8.432, 12.276], [10.417, 3.417, 6.528], [4.815, 8.59, 6.522], [1.561, 6.751, 12.303], [9.85, 0.458, 8.561], [1.538, 7.921, 13.484], [9.693, 8.567, 12.549], [1.743, 2.311, 12.62], [1.77, 7.318, 10.821], [3.967, 4.629, 5.255], [7.546, 1.38, 7.825], [0.984, 8.976, 9.127], [0.14, 8.76, 13.87], [3.644, 0.997, 6.737], [3.87, 9.921, 6.306], [9.304, 4.615, 6.298], [5.138, 1.681, 12.181], [1.226, 3.705, 5.546], [8.989, 5.934, 9.57], [9.152, 7.033, 12.219], [8.76, 9.914, 6.479], [3.258, 1.998, 5.49], [10.285, 10.067, 9.798], [6.428, 8.921, 13.525], [5.891, 2.341, 9.698], [6.041, 5.066, 17.602], [9.809, 7.89, 15.009], [2.073, 2.758, 8.413], [9.867, 7.593, 18.005], [3.29, 8.952, 21.924], [10.006, 6.335, 19.566], [8.574, 10.383, 19.896], [1.538, 7.837, 22.209], [1.549, 7.433, 16.647], [1.488, 10.251, 19.543], [5.729, 7.118, 15.854], [8.641, 2.397, 19.975], [8.504, 7.619, 20.111], [5.024, 1.892, 20.098], [5.065, 7.524, 20.146], [3.197, 1.184, 19.567], [2.031, 8.814, 18.125], [6.403, 9.992, 18.647], [10.288, 10.424, 23.312], [8.537, 4.022, 23.738], [5.036, 4.021, 23.745], [9.071, 2.334, 15.868], [8.54, 1.216, 23.687], [1.54, 9.276, 23.736], [1.564, 2.17, 15.794], [1.559, 7.309, 19.807], [2.743, 5.102, 18.146], [10.287, 8.952, 21.922], [8.536, 9.274, 23.738], [5.037, 6.465, 23.688], [3.289, 5.172, 23.314], [10.285, 1.175, 21.727], [3.29, 10.421, 23.314], [1.535, 6.466, 23.681], [8.34, 5.055, 19.471], [1.534, 1.217, 23.684], [10.321, 0.959, 19.561], [8.335, 9.008, 18.377], [9.191, 3.759, 13.195], [6.788, 10.422, 23.314], [3.29, 3.702, 21.923], [8.536, 2.586, 22.212], [7.075, 0.984, 14.068], [6.784, 3.703, 21.924], [3.29, 1.175, 21.732], [5.038, 9.273, 23.741], [3.508, 6.285, 19.633], [6.782, 6.426, 21.732], [3.715, 10.09, 18.229], [6.785, 8.954, 21.922], [1.601, 2.32, 20.068], [10.287, 6.424, 21.728], [8.536, 7.837, 22.212], [6.786, 5.171, 23.316], [10.465, 0.875, 16.098], [6.82, 7.302, 18.162], [5.224, 0.368, 13.708], [3.778, 7.548, 17.858], [5.404, 8.924, 17.225], [1.54, 4.024, 23.738], [3.289, 6.425, 21.73], [5.041, 1.216, 23.69], [3.535, 2.244, 17.754], [8.539, 6.463, 23.682], [5.214, 3.395, 16.839], [6.556, 6.007, 19.773], [10.289, 3.7, 21.923], [5.038, 7.835, 22.213], [1.539, 2.586, 22.21], [10.289, 5.172, 23.311], [9.713, 10.38, 17.713], [6.889, 1.198, 19.59], [6.848, 2.473, 18.0], [5.037, 2.585, 22.214], [6.786, 1.177, 21.73], [0.015, 2.293, 18.005], [8.045, 6.615, 13.274], [4.932, 4.935, 19.948], [4.735, 9.984, 15.716], [7.612, 7.896, 14.724], [8.75, 3.434, 18.19], [3.048, 6.062, 16.402], [10.38, 4.967, 18.002], [1.611, 10.155, 16.698], [0.146, 10.275, 14.409], [7.86, 2.725, 14.34], [6.381, 3.55, 15.325], [3.224, 0.743, 16.344], [10.36, 6.377, 16.298], [2.559, 3.056, 14.24], [1.508, 3.646, 17.371], [8.179, 6.061, 16.177], [7.431, 9.042, 16.507], [3.759, 4.279, 15.734], [3.956, 1.707, 14.708], [0.054, 6.123, 12.354]]}, "structure_after_r2SCAN": {"cell_angstrom": [10.5, 10.5, 29.0], "elements": "O Si O Si O O O Si O O Si Si O O Si Si O Si O Si O O O O O O Si O O Si Si O Si O O O O O O O O O Si O Si Si Si Si O O O O O O O O Si Si O O O O Si Si O O Si O O O O Si O O Hf O Hf O O O O O O O Hf Hf O Hf O O O O O O O O O O O Hf O Hf O O O Hf Hf O Hf O Hf O O O O Hf O O O O O Hf Hf Hf O Hf O Hf O O O O O Hf Hf O Hf Hf Hf O Hf O Hf O O O O O Sc Sc Sc O O O Zr O Sc Zr Sc Sc O O O O O", "tags": "100110101110011100010110001110011100100000011001011110001000101100111110121121111111111222122111222222212111222122212121222111112221211222211122111111111111111111111", "positions_angstrom": [[7.463, 2.887, 11.783], [8.084, 5.656, 6.682], [2.458, 1.23, 7.879], [1.134, 1.864, 11.168], [4.145, 6.095, 9.994], [4.621, 7.228, 5.588], [2.079, 2.636, 10.032], [8.967, 0.831, 7.267], [4.382, 9.418, 12.527], [6.269, 8.624, 10.828], [6.811, 5.816, 16.601], [7.81, 8.662, 6.884], [7.625, 8.585, 8.517], [8.551, 6.983, 10.642], [4.312, 5.594, 11.51], [7.074, 9.438, 9.725], [8.011, 5.58, 8.311], [2.859, 3.557, 5.85], [8.404, 7.239, 6.356], [9.025, 3.454, 11.581], [5.014, 1.647, 7.325], [1.388, 4.539, 15.504], [10.114, 2.414, 11.057], [6.356, 9.006, 6.252], [0.539, 3.223, 8.047], [4.599, 8.04, 8.051], [5.876, 2.731, 11.303], [9.008, 4.545, 10.414], [5.12, 6.753, 12.3], [5.016, 5.669, 6.002], [3.93, 6.607, 8.477], [8.614, 9.879, 10.348], [1.235, 7.403, 9.276], [2.844, 5.522, 12.336], [9.648, 1.973, 6.318], [4.716, 5.544, 7.58], [0.781, 0.29, 10.843], [10.43, 6.488, 9.035], [6.643, 5.344, 5.918], [5.637, 10.237, 8.841], [2.336, 6.854, 8.235], [2.965, 3.714, 7.461], [6.07, 1.26, 8.472], [5.063, 4.155, 11.535], [5.52, 8.322, 12.223], [10.417, 3.417, 6.528], [4.815, 8.59, 6.522], [1.6, 6.609, 12.208], [9.85, 0.458, 8.561], [1.566, 7.728, 13.425], [9.672, 8.37, 12.52], [1.854, 2.154, 12.587], [1.815, 7.289, 10.783], [3.967, 4.629, 5.255], [7.546, 1.38, 7.825], [0.984, 8.976, 9.127], [0.151, 8.505, 13.815], [3.644, 0.997, 6.737], [3.87, 9.921, 6.306], [9.304, 4.615, 6.298], [5.255, 1.633, 12.284], [1.226, 3.705, 5.546], [9.004, 5.894, 9.539], [9.172, 6.85, 12.132], [8.76, 9.914, 6.479], [3.258, 1.998, 5.49], [10.273, 10.049, 9.788], [6.538, 8.736, 13.439], [5.924, 2.288, 9.741], [6.103, 4.586, 17.37], [9.864, 7.573, 14.925], [2.073, 2.758, 8.413], [9.982, 7.15, 17.805], [3.378, 8.405, 21.704], [10.091, 5.848, 19.331], [8.646, 9.868, 19.724], [1.626, 7.29, 21.99], [1.619, 6.997, 16.424], [1.536, 9.761, 19.349], [5.833, 6.702, 15.648], [8.711, 1.893, 19.732], [8.58, 7.093, 19.897], [5.111, 1.395, 19.89], [5.169, 7.026, 19.914], [3.271, 0.717, 19.365], [2.068, 8.352, 17.925], [6.461, 9.495, 18.498], [10.377, 9.878, 23.093], [8.625, 3.475, 23.519], [5.124, 3.474, 23.526], [9.194, 2.123, 15.819], [8.628, 0.669, 23.468], [1.629, 8.729, 23.516], [1.706, 1.762, 15.629], [1.644, 6.825, 19.623], [2.808, 4.682, 17.937], [10.376, 8.405, 21.703], [8.625, 8.727, 23.519], [5.126, 5.918, 23.469], [3.378, 4.625, 23.095], [10.373, 0.628, 21.508], [3.378, 9.874, 23.095], [1.623, 5.919, 23.462], [8.438, 4.559, 19.204], [1.622, 0.67, 23.465], [10.38, 0.467, 19.369], [8.409, 8.53, 18.194], [9.342, 3.679, 13.147], [6.877, 9.876, 23.095], [3.379, 3.155, 21.704], [8.625, 2.039, 21.993], [7.31, 0.738, 13.988], [6.872, 3.156, 21.705], [3.378, 0.628, 21.513], [5.127, 8.726, 23.522], [3.602, 5.808, 19.427], [6.871, 5.879, 21.513], [3.768, 9.642, 18.03], [6.874, 8.407, 21.703], [1.674, 1.825, 19.889], [10.376, 5.877, 21.508], [8.625, 7.29, 21.992], [6.875, 4.624, 23.097], [10.539, 0.55, 15.999], [6.917, 6.824, 17.934], [5.438, 0.193, 13.708], [3.844, 7.116, 17.657], [5.474, 8.478, 17.05], [1.629, 3.477, 23.518], [3.378, 5.878, 21.511], [5.13, 0.669, 23.471], [3.549, 1.835, 17.614], [8.628, 5.916, 23.463], [5.304, 2.873, 16.468], [6.646, 5.495, 19.522], [10.377, 3.153, 21.704], [5.126, 7.288, 21.994], [1.628, 2.039, 21.991], [10.377, 4.625, 23.092], [9.73, 9.975, 17.524], [6.961, 0.723, 19.355], [6.899, 1.967, 17.721], [5.125, 2.038, 21.995], [6.875, 0.63, 21.511], [0.156, 1.835, 17.845], [8.086, 6.312, 13.147], [5.013, 4.451, 19.737], [4.834, 9.619, 15.576], [7.655, 7.579, 14.589], [8.834, 2.945, 17.902], [3.154, 5.69, 16.212], [10.492, 4.521, 17.751], [1.644, 9.752, 16.545], [0.146, 10.03, 14.297], [8.055, 2.516, 14.201], [6.549, 3.35, 15.073], [3.294, 0.316, 16.223], [10.444, 5.925, 16.061], [2.684, 2.833, 14.223], [1.622, 3.214, 17.218], [8.287, 5.612, 15.993], [7.485, 8.663, 16.349], [3.907, 3.99, 15.518], [4.312, 1.549, 14.909], [0.097, 5.973, 12.207]]}, "run_times": ["melt and quench of 2 cells with the learned potential PET-MAD, 64 runs (165 atoms): 1,986 to 4,777 s each on 4 vCPUs (AMD EPYC, Intel Xeon).", "r²SCAN relaxation, 128 runs (165 atoms): 116 to 967 s each on 16 vCPUs (AMD EPYC, Intel Xeon).", "HSE06 single point, 4 runs (165 atoms): 430 to 681 s each on 16 vCPUs (AMD EPYC)."]}